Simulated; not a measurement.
{"material": "amorphous Si₃₈B₃₂Al₃₀ oxide", "family": "silicate glasses and oxynitrides", "design": {"base": "Si", "second": "Al", "second_percent": 30, "third": "B", "third_percent": 32, "fourth": null, "fourth_percent": 0, "nitrogen": 0}, "nominal_atomic_percent": {"Al": 11.15, "B": 11.9, "O": 62.83, "Si": 14.13}, "method": "One cell of this glass, which learned potentials quenched from the melt and DFT then relaxed. One cell's values scatter about the glass's. Springs kept the hot anions from pairing. So fast a quench leaves more disorder than a real glass has, and the composition may really crystallise or unmix. VASP then calculated the cells in r²SCAN+rVV10 at one k-point, without spin. A cell counts as relaxed if no force is over 0.15 eV/Å. A learned potential proposes how the ions follow a strain or a field, and directions in which it slides are pinned. That can leave one cell's modulus a fifth too high. The moduli are Voigt's averages, an upper bound. Neighbours are counted within 1.32 times the cation's usual distance to its three nearest anions, and their means are over the cations. The mean bond length averages each kind of bond's median. The formation energy is from the elements' crystals and molecules, whose runs had their own cutoff and k-meshes, with no correction. The electrons' responses are plain r²SCAN's. The spectrum is of independent electrons on a finer mesh, with the empty bands raised by HSE06's shift. Tauc's line is fitted where α is 30,000 to 200,000 per cm, and no gap is given where it ends well below the cells' lowest transitions. The index is at 633 nm, from ε∞ in a finite field, with that spectrum's dispersion.", "check_against_measurements": {"summary": "Against measurements on dense films and bulk glasses of oxides and oxynitrides, this method's mean error, and its root-mean-square error in a change, were: density 1% low and 5% (45 cases); Young's modulus 18% low and 21% (29 cases); index 1% high and 3% (34 cases); dielectric constant κ 3% low and 37% (76 cases); Tauc gap 13% low and 23% (31 cases, and 1 with no value). Over amorphous materials of all sorts, they were 1% high and 2% for 50 bond lengths, and 1% high and 13% for 53 coordination numbers. No formation energy or thermal conductivity was compared.", "properties": {"density": {"bar": "met", "least_change_taken_as_resolved": "12%"}, "Young's modulus": {"bar": "missed, with an error in a change of 21% (23% among films), against a bar of 11% and 64% for predicting no change", "least_change_taken_as_resolved": "26%"}, "refractive index": {"bar": "missed, with an error in a change of 4.1% among films, against a bar of 3.5% and 19% for predicting no change", "least_change_taken_as_resolved": "7%"}, "dielectric constant κ": {"bar": "missed, with an error in a change of 37% (45% among films), against a bar of 15% and 90% for predicting no change", "least_change_taken_as_resolved": "57%"}, "Tauc gap": {"bar": "missed, with an error in a change of 23%, against a bar of 9% and 39% for predicting no change", "least_change_taken_as_resolved": "26%"}, "mean bond length": {"bar": "missed, with an error in a change of 2.7% among films, against a bar of 2% and 22% for predicting no change", "least_change_taken_as_resolved": "4%"}, "mean coordination number": {"bar": "missed, with an error in a change of 13% (15% among films), against a bar of 10% and 69% for predicting no change", "least_change_taken_as_resolved": "17%"}}}, "atoms_in_the_cell": {"Al": 10, "B": 12, "O": 61, "Si": 14}, "density_g_per_cm3": 2.123, "youngs_modulus_gpa": 52.124, "mean_coordination": 3.667, "mean_bond_length_angstrom": 1.597, "formation_energy_ev_per_atom": -2.846, "bulk_modulus_gpa": 38.294, "shear_modulus_gpa": 20.471, "failures": [], "structure_from_the_learned_potential": {"cubic_cell_side_angstrom": 11.13, "positions_angstrom": {"Al": [[8.424, 4.861, 1.471], [0.985, 11.092, 8.517], [2.466, 10.392, 6.003], [10.325, 10.072, 6.807], [6.283, 8.972, 11.085], [5.245, 2.848, 7.976], [0.171, 3.583, 2.646], [9.348, 7.543, 0.091], [4.718, 3.671, 3.838], [10.625, 3.115, 0.064]], "B": [[1.325, 1.232, 1.437], [2.467, 7.74, 4.709], [3.12, 1.339, 4.914], [2.543, 5.57, 9.746], [2.728, 1.851, 7.405], [4.091, 8.879, 6.679], [9.075, 5.472, 5.384], [4.462, 6.677, 10.818], [5.529, 0.13, 9.316], [8.788, 9.724, 10.53], [7.359, 3.551, 3.387], [6.595, 5.384, 5.281]], "O": [[3.861, 10.138, 7.066], [6.887, 1.162, 1.27], [2.668, 6.901, 1.98], [0.526, 0.156, 1.175], [1.044, 10.175, 9.977], [6.329, 6.726, 5.164], [7.453, 3.67, 0.596], [4.893, 2.87, 0.449], [7.994, 8.599, 10.505], [1.688, 8.46, 3.816], [8.478, 10.85, 9.925], [9.286, 2.379, 6.222], [8.561, 6.503, 1.101], [6.105, 3.049, 2.82], [7.039, 9.204, 5.511], [5.119, 8.089, 6.963], [5.724, 10.181, 9.915], [2.969, 8.554, 5.745], [5.339, 3.993, 9.23], [10.347, 0.216, 8.18], [3.223, 9.574, 2.102], [10.69, 6.998, 10.356], [7.48, 10.972, 3.62], [3.743, 4.646, 2.855], [9.464, 10.362, 5.355], [9.973, 3.938, 1.516], [0.951, 8.714, 1.178], [9.934, 4.575, 4.822], [2.59, 1.054, 1.938], [9.941, 6.001, 8.115], [8.137, 2.64, 4.005], [2.949, 0.02, 4.307], [5.072, 7.83, 11.066], [8.248, 1.796, 8.472], [5.015, 0.224, 2.749], [0.979, 10.226, 6.897], [1.424, 5.761, 8.982], [0.841, 2.513, 1.249], [9.501, 6.737, 5.686], [6.561, 2.855, 6.879], [3.771, 2.316, 4.389], [9.942, 8.604, 7.588], [10.821, 2.442, 3.885], [2.752, 6.45, 4.542], [10.182, 1.653, 10.391], [10.668, 4.328, 10.016], [1.145, 4.939, 2.971], [2.912, 4.326, 10.245], [7.723, 4.785, 3.065], [6.677, 9.706, 1.453], [7.643, 7.396, 7.422], [5.664, 4.475, 4.991], [2.479, 1.164, 6.127], [3.334, 6.666, 10.002], [7.414, 0.513, 6.246], [4.968, 5.512, 0.201], [9.938, 9.433, 0.16], [7.839, 5.002, 5.747], [5.307, 1.219, 8.765], [2.029, 1.32, 8.421], [3.624, 2.808, 7.352]], "Si": [[7.849, 1.942, 6.891], [2.557, 5.659, 3.064], [9.273, 7.196, 7.244], [6.562, 11.048, 2.289], [9.329, 0.953, 9.264], [0.419, 9.942, 0.281], [2.119, 8.384, 2.225], [6.592, 7.858, 6.273], [9.572, 2.977, 4.749], [4.525, 4.139, 10.585], [3.467, 11.045, 2.685], [7.874, 10.548, 5.141], [10.97, 5.754, 9.372], [6.341, 2.69, 1.16]]}}, "structure_relaxed_by_dft": {"cubic_cell_side_angstrom": 11.143, "positions_angstrom": {"Al": [[8.443, 4.868, 1.472], [0.978, 11.088, 8.527], [2.467, 10.414, 6.002], [10.341, 10.092, 6.803], [6.286, 8.984, 11.096], [5.252, 2.847, 7.99], [0.177, 3.58, 2.647], [9.353, 7.565, 0.085], [4.728, 3.672, 3.836], [10.637, 3.127, 0.069]], "B": [[1.317, 1.228, 1.429], [2.478, 7.75, 4.717], [3.128, 1.353, 4.919], [2.546, 5.572, 9.767], [2.725, 1.853, 7.424], [4.109, 8.91, 6.682], [9.085, 5.47, 5.394], [4.468, 6.686, 10.845], [5.529, 0.124, 9.323], [8.791, 9.75, 10.558], [7.375, 3.564, 3.389], [6.599, 5.384, 5.297]], "O": [[3.865, 10.17, 7.07], [6.895, 1.167, 1.276], [2.666, 6.905, 1.983], [0.516, 0.158, 1.155], [1.028, 10.167, 9.984], [6.339, 6.729, 5.187], [7.468, 3.674, 0.606], [4.904, 2.869, 0.455], [7.996, 8.618, 10.516], [1.682, 8.464, 3.825], [8.493, 10.883, 9.962], [9.29, 2.368, 6.221], [8.594, 6.508, 1.1], [6.116, 3.055, 2.822], [7.06, 9.211, 5.512], [5.139, 8.123, 6.97], [5.725, 10.186, 9.922], [2.994, 8.581, 5.733], [5.36, 3.988, 9.248], [10.353, 0.198, 8.192], [3.22, 9.579, 2.109], [10.691, 7.045, 10.342], [7.481, 10.991, 3.625], [3.768, 4.658, 2.848], [9.478, 10.386, 5.351], [9.984, 3.937, 1.529], [0.938, 8.725, 1.195], [9.949, 4.57, 4.838], [2.579, 1.044, 1.944], [9.961, 6.013, 8.115], [8.159, 2.651, 3.997], [2.957, 0.024, 4.31], [5.079, 7.839, 11.102], [8.258, 1.788, 8.473], [5.018, 0.218, 2.741], [0.979, 10.243, 6.895], [1.419, 5.761, 9.01], [0.835, 2.513, 1.248], [9.504, 6.742, 5.689], [6.563, 2.854, 6.887], [3.776, 2.327, 4.388], [9.953, 8.621, 7.573], [10.846, 2.437, 3.889], [2.766, 6.457, 4.544], [10.202, 1.677, 10.384], [10.657, 4.365, 10.057], [1.162, 4.927, 2.98], [2.926, 4.324, 10.259], [7.731, 4.799, 3.063], [6.691, 9.727, 1.444], [7.656, 7.405, 7.435], [5.67, 4.475, 4.992], [2.485, 1.173, 6.133], [3.334, 6.673, 10.031], [7.412, 0.509, 6.248], [4.974, 5.512, 0.207], [9.937, 9.445, 0.178], [7.848, 4.994, 5.752], [5.324, 1.219, 8.776], [2.017, 1.308, 8.43], [3.627, 2.808, 7.385]], "Si": [[7.85, 1.94, 6.895], [2.571, 5.66, 3.069], [9.286, 7.208, 7.249], [6.57, 11.064, 2.289], [9.344, 0.957, 9.271], [0.408, 9.945, 0.282], [2.114, 8.389, 2.232], [6.607, 7.871, 6.284], [9.595, 2.968, 4.752], [4.539, 4.137, 10.6], [3.467, 11.054, 2.689], [7.884, 10.561, 5.143], [10.976, 5.778, 9.385], [6.351, 2.696, 1.168]]}}, "run_times": ["melt and quench on the learned potential PET-MAD-S 1.6 (with VASP's single points, to correct its pressure), 4 runs (97 to 102 atoms): 2,565 to 8,352 s each on 4 vCPUs (AMD EPYC, Intel Xeon).", "r²SCAN+rVV10 relaxation in VASP, 6 runs (97 to 102 atoms): 242 to 401 s each on 16 vCPUs (AMD EPYC).", "r²SCAN response to a field in VASP, 4 runs (97 to 102 atoms): 1,036 to 1,810 s each on 16 vCPUs (AMD EPYC).", "r²SCAN+rVV10 force constants in VASP, 4 runs (97 to 102 atoms): 503 to 713 s each on 16 vCPUs (AMD EPYC).", "r²SCAN+rVV10 elastic constants in VASP, 6 runs (97 to 102 atoms): 629 to 1,206 s each on 16 vCPUs (AMD EPYC, Intel Xeon).", "HSE06 levels in VASP, 4 runs (97 to 102 atoms): 135 to 158 s each on 16 vCPUs (AMD EPYC, Intel Xeon).", "r²SCAN optical spectrum in VASP, 4 runs (97 to 102 atoms): 334 to 415 s each on 16 vCPUs (AMD EPYC, Intel Xeon).", "melt and quench on the learned potential PET-MAD-S 1.6, 2 runs (97 to 102 atoms): 2,773 to 7,782 s each on 4 vCPUs (AMD EPYC, Intel Xeon).", "r²SCAN response to a field in VASP (again, by damped steps, as the Born charges had missed their sum rule) (102 atoms): 1,455 s on 16 vCPUs (Intel Xeon)."]}